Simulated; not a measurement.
{"conductor": "OsAl (CsCl type)", "space_group": "Pm-3m (221)", "shape": "a free-standing (111) film with both faces ending in Al", "atoms_in_the_bare_cut's_repeat": "Al11Os10", "nominal_thickness_nm_at_r²SCAN's_lattice": 1.82, "series": ["The (111) films of OsAl (CsCl type) with both faces ending in Al", "Conductors' bare films of about 1.8 nm in thickness"], "about": "The ballistic conductance counts the channels that are open along the current, with the atoms at rest. It's the most that this perfect periodic structure could pass, with ideal contacts, and isn't a resistivity: a real line conducts far less once it's longer than a mean free path, and roughness can scatter its surface's states most.", "method": "Plane-wave PAW DFT in VASP, in r²SCAN, PBEsol, RPBE and PBEsol+SOC, at 450 eV, with the datasets Al and Os, about 15 Å of vacuum and no dipole correction. The structure is r²SCAN's, and in PBEsol and RPBE it's scaled evenly to that method's own bulk volume, without being relaxed again. PBEsol+SOC adds spin–orbit coupling to PBEsol's converged potential, without further self-consistency. The self-consistent run, which gives the work function, has a Gaussian smearing of 0.06 eV, and k-points that span 60 Å or more. In its fixed potential we took the bands and their slopes at 358 k-points in r²SCAN, on a mesh that is 2 times as fine near the Fermi level. Our own script then continued each level linearly across its cell of that mesh, found the chemical potential at 300 K, and averaged the number of open channels over the electrons' energies. The bulk's values are calculated likewise, along the same direction. The nominal thickness is that of a layer that holds the conductor's atoms at the bulk's mean volume for an atom. The excess energy is at 0 K, over as much of the bulk crystal as its atoms make, with the rest as Al metal. That is a lower bound, as the conductor may form a richer compound before it can stand beside that element. 1 fΩ m² is 10⁻¹⁵ Ω m², and one quantum is 77.5 µS.", "structure_found_by": "It's a flat cut through the crystal. It keeps r²SCAN's bulk lattice along its plane, in the shortest repeat. PBEsol relaxed all its atoms, both as cut and from a shaken start with no symmetry. The shaken one ended no lower, to within 7 meV, so r²SCAN then relaxed the other. Longer repeats and other packings weren't searched, so it needn't be the lowest form, and a real film might reconstruct or break up. r²SCAN's relaxation has 0.1 eV of smearing, and k-points that span 40 Å or more. With those it also tried a start with parallel moments and one with mixed signs. No moment of 0.1 μB stayed that lowers the cell by 3 meV, so the final runs start with no spin.", "tests": "Our sums gave free electrons' exact conductance within 1% in one, two and three dimensions, but they can miscount at a node or a small gap, usually upwards, unless the mesh there is very fine. Several metals' bulk conductances are within about 1% of those that a second code, our DFT code, gave by another method, and CoSi's and CuAl2's within 3%. A finer mesh moved most tested bulks' by at most about 1%. In seven films, of Cu, Ru, Mo, NiAl, MoP, CoSi and NbAs, a cutoff of 600 eV, 5 Å more vacuum, denser k-points or a finer mesh for the bands moved r²SCAN's conductance by at most 1.1%, its excess energy by 0.4% and its work function by 0.03 eV (0.7%). ", "lab_check": "The conductance hasn't been checked against measurements. The work functions missed our check, on 24 clean faces of ten elements, in films of 1.5 nm or more, against Derry, Kern and Worth's recommended values (as arXiv:1902.07811 quotes them). On average r²SCAN's were 0.28 eV (5.9%) off, PBEsol's 0.20 eV (4.2%) and RPBE's 0.41 eV (8.7%), mostly too low, where our mark was 5%. Their changes between faces were 38 to 43% off, against a mark of 35%, though about 89% had the right sign.", "results": {"r²SCAN": {"ballistic_conductance_along": {"[10-1]": {"in_quanta_of_2e2_over_h_per_nm_of_width": 19.0, "per_area_of_the_cross_section_per_fOhm_m2": 0.808, "the_bulk's_per_fOhm_m2": 1.36, "over_the_bulk's": 0.595, "quanta_with_the_chemical_potential_shifted_by_eV": {"-0.2": 21.3, "-0.1": 20.6, "+0.1": 19.1, "+0.2": 17.8}, "conductivity_over_the_bulk's_if_all_states_had_one_lifetime": 0.318}, "[1-21]": {"in_quanta_of_2e2_over_h_per_nm_of_width": 18.5, "per_area_of_the_cross_section_per_fOhm_m2": 0.789, "the_bulk's_per_fOhm_m2": 1.36, "over_the_bulk's": 0.578, "quanta_with_the_chemical_potential_shifted_by_eV": {"-0.2": 20.9, "-0.1": 20.2, "+0.1": 18.6, "+0.2": 17.4}, "conductivity_over_the_bulk's_if_all_states_had_one_lifetime": 0.318}}, "density_of_states_at_the_chemical_potential_per_eV_and_atom_of_the_conductor": 0.744, "the_bulk's_density_of_states": 0.623, "work_function_eV": 4.82, "excess_energy_eV_per_atom": 0.206, "excess_energy_per_nominal_surface_J_m2": 2.22}, "PBEsol": {"lengths_scaled_by": 0.9991, "ballistic_conductance_along": {"[10-1]": {"in_quanta_of_2e2_over_h_per_nm_of_width": 19.4, "per_area_of_the_cross_section_per_fOhm_m2": 0.828, "the_bulk's_per_fOhm_m2": 1.37, "over_the_bulk's": 0.604, "quanta_with_the_chemical_potential_shifted_by_eV": {"-0.2": 21.7, "-0.1": 20.5, "+0.1": 19.2, "+0.2": 17.7}, "conductivity_over_the_bulk's_if_all_states_had_one_lifetime": 0.318}, "[1-21]": {"in_quanta_of_2e2_over_h_per_nm_of_width": 19.0, "per_area_of_the_cross_section_per_fOhm_m2": 0.81, "the_bulk's_per_fOhm_m2": 1.38, "over_the_bulk's": 0.587, "quanta_with_the_chemical_potential_shifted_by_eV": {"-0.2": 21.2, "-0.1": 20.2, "+0.1": 18.8, "+0.2": 17.4}, "conductivity_over_the_bulk's_if_all_states_had_one_lifetime": 0.318}}, "density_of_states_at_the_chemical_potential_per_eV_and_atom_of_the_conductor": 0.795, "the_bulk's_density_of_states": 0.643, "work_function_eV": 4.78, "excess_energy_eV_per_atom": 0.21, "excess_energy_per_nominal_surface_J_m2": 2.27}, "RPBE": {"lengths_scaled_by": 1.0117, "ballistic_conductance_along": {"[10-1]": {"in_quanta_of_2e2_over_h_per_nm_of_width": 18.9, "per_area_of_the_cross_section_per_fOhm_m2": 0.799, "the_bulk's_per_fOhm_m2": 1.33, "over_the_bulk's": 0.599, "quanta_with_the_chemical_potential_shifted_by_eV": {"-0.2": 21.3, "-0.1": 20.1, "+0.1": 19.0, "+0.2": 17.1}, "conductivity_over_the_bulk's_if_all_states_had_one_lifetime": 0.316}, "[1-21]": {"in_quanta_of_2e2_over_h_per_nm_of_width": 18.5, "per_area_of_the_cross_section_per_fOhm_m2": 0.779, "the_bulk's_per_fOhm_m2": 1.34, "over_the_bulk's": 0.581, "quanta_with_the_chemical_potential_shifted_by_eV": {"-0.2": 20.8, "-0.1": 19.9, "+0.1": 18.5, "+0.2": 16.8}, "conductivity_over_the_bulk's_if_all_states_had_one_lifetime": 0.316}}, "density_of_states_at_the_chemical_potential_per_eV_and_atom_of_the_conductor": 0.824, "the_bulk's_density_of_states": 0.683, "work_function_eV": 4.62, "excess_energy_eV_per_atom": 0.178, "excess_energy_per_nominal_surface_J_m2": 1.88}, "PBEsol+SOC": {"lengths_scaled_by": 0.9991, "ballistic_conductance_along": {"[10-1]": {"in_quanta_of_2e2_over_h_per_nm_of_width": 17.6, "per_area_of_the_cross_section_per_fOhm_m2": 0.751, "the_bulk's_per_fOhm_m2": 1.25, "over_the_bulk's": 0.601, "quanta_with_the_chemical_potential_shifted_by_eV": {"-0.2": 19.5, "-0.1": 18.2, "+0.1": 16.4, "+0.2": 16.3}, "conductivity_over_the_bulk's_if_all_states_had_one_lifetime": 0.332}, "[1-21]": {"in_quanta_of_2e2_over_h_per_nm_of_width": 17.3, "per_area_of_the_cross_section_per_fOhm_m2": 0.737, "the_bulk's_per_fOhm_m2": 1.25, "over_the_bulk's": 0.591, "quanta_with_the_chemical_potential_shifted_by_eV": {"-0.2": 19.5, "-0.1": 18.0, "+0.1": 16.1, "+0.2": 16.1}, "conductivity_over_the_bulk's_if_all_states_had_one_lifetime": 0.332}}, "density_of_states_at_the_chemical_potential_per_eV_and_atom_of_the_conductor": 0.757, "the_bulk's_density_of_states": 0.63}}, "agreement_on_the_conductance_per_area": {"[10-1]": {"range_across_methods_as_percent_of_their_mean": 10, "it_is": "below the bulk's in every method"}, "[1-21]": {"range_across_methods_as_percent_of_their_mean": 9, "it_is": "below the bulk's in every method"}}, "inside_the_film": {"about": "In r²SCAN. The shares of the conductance along [10-1] weigh each state by its projections on the atoms' spheres, which favour d orbitals.", "layers": 21, "spacings_of_the_top_layers_in_the_bulk_and_here_A": [[0.865, 0.78], [0.865, 0.83], [0.865, 0.935]], "percent_of_the_conductance_by_layer_from_the_top": [["Al", 1.3], ["Os", 10.7], ["Al", 0.4], ["Os", 9.3], ["Al", 0.3], ["Os", 9.6], ["Al", 0.2], ["Os", 9.0], ["Al", 0.2], ["Os", 8.9], ["Al", 0.3], ["Os", 8.9], ["Al", 0.2], ["Os", 9.0], ["Al", 0.2], ["Os", 9.6], ["Al", 0.3], ["Os", 9.3], ["Al", 0.4], ["Os", 10.7], ["Al", 1.3]]}, "structure_in_r²SCAN": {"repeat_A": [[4.2392, 0.0, 0.0], [2.1196, 3.6713, 0.0]], "currents'_directions": {"[10-1]": [1.0, 0.0, 0.0], "[1-21]": [0.0, -1.0, 0.0]}, "atoms_A": [["Al", 2.12, 1.224, 7.6], ["Os", 4.239, 2.448, 8.38], ["Al", 0.0, 0.0, 9.21], ["Os", 2.12, 1.224, 10.145], ["Al", 4.239, 2.448, 10.954], ["Os", 0.0, 0.0, 11.806], ["Al", 2.12, 1.224, 12.704], ["Os", 4.239, 2.448, 13.556], ["Al", 0.0, 0.0, 14.411], ["Os", 2.12, 1.224, 15.288], ["Al", 4.239, 2.448, 16.15], ["Os", 0.0, 0.0, 17.012], ["Al", 2.12, 1.224, 17.889], ["Os", 4.239, 2.448, 18.744], ["Al", 0.0, 0.0, 19.596], ["Os", 2.12, 1.224, 20.494], ["Al", 4.239, 2.448, 21.346], ["Os", 0.0, 0.0, 22.155], ["Al", 2.12, 1.224, 23.09], ["Os", 4.239, 2.448, 23.92], ["Al", 0.0, 0.0, 24.7]]}, "run_times": ["r²SCAN relaxation of a bulk crystal, in VASP, 3 runs (1 to 2 atoms): 12 to 28 s each on 16 vCPUs (AMD EPYC).", "r²SCAN bands of a bulk crystal, in VASP (2 atoms): 427 s on 16 vCPUs (AMD EPYC).", "PBEsol relaxation of a bulk crystal, in VASP, 4 runs (1 to 2 atoms): 6 to 10 s each on 16 vCPUs (AMD EPYC, Intel Xeon).", "PBEsol bands of a bulk crystal, in VASP (2 atoms): 176 s on 16 vCPUs (AMD EPYC).", "RPBE relaxation of a bulk crystal, in VASP, 4 runs (1 to 2 atoms): 6 to 12 s each on 16 vCPUs (AMD EPYC).", "RPBE bands of a bulk crystal, in VASP (2 atoms): 134 s on 16 vCPUs (Intel Xeon).", "PBEsol bands with spin–orbit coupling of a bulk crystal, in VASP (2 atoms): 697 s on 16 vCPUs (AMD EPYC).", "PBEsol relaxation of a film, in VASP, 2 runs (21 atoms): 306 to 846 s each on 16 vCPUs (AMD EPYC).", "r²SCAN relaxation of a film, in VASP (21 atoms): 957 s on 16 vCPUs (AMD EPYC).", "r²SCAN single point of a film, in VASP, 2 runs (21 atoms): 1,148 to 3,028 s each on 16 vCPUs (AMD EPYC).", "r²SCAN bands of a film, in VASP (21 atoms): 4,532 s on 16 vCPUs (Intel Xeon).", "r²SCAN single point of a bulk crystal, in VASP, 2 runs (1 to 2 atoms): 20 to 96 s each on 16 vCPUs (AMD EPYC).", "PBEsol bands of a film, in VASP (21 atoms): 2,726 s on 16 vCPUs (Intel Xeon).", "PBEsol single point of a bulk crystal, in VASP, 2 runs (1 to 2 atoms): 5 to 34 s each on 16 vCPUs (AMD EPYC).", "RPBE bands of a film, in VASP (21 atoms): 3,305 s on 16 vCPUs (AMD EPYC).", "RPBE single point of a bulk crystal, in VASP, 2 runs (1 to 2 atoms): 37 to 38 s each on 16 vCPUs (AMD EPYC).", "PBEsol bands with spin–orbit coupling of a film, in VASP (21 atoms): 11,914 s on 16 vCPUs (AMD EPYC)."]}